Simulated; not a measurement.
{"formula": "Ti5Ru", "space_group": "P6_3/mmc", "property": "electric field gradients and quadrupole couplings", "method": {"name": "r²SCAN", "program": "dft", "known_error": "In our tests on 74 crystals, none a known magnet or with a U, 83 quadrupole couplings lay typically 10% from the measured ones, but small ones can be far off, and in four salts with nearly degenerate d orbitals Fe's Mössbauer splittings were mostly 1.6 to 3 times too large."}, "notes": ["The gradients are for atoms at rest. Vzz is the tensor's principal value of largest size. A coupling is the size of eQVzz/h, for the isotope's tabulated quadrupole moment Q (Stone, IAEA, INDC(NDS)-0833, 2021). A site's number counts its element's sites in the structure's order.", "The gradients are those of the magnetic state, whose order, uneven filling of the orbitals or slight distortion can give a site a gradient or an asymmetry that the structure's symmetry forbids. Where it makes a site's atoms differ, the largest is given. An NQR line leaves out the hyperfine field of that order, which would split it."], "caution": "Some of these results are doubtful; see the notes after them.", "values": {"sites": {"Ti1": {"Vzz_1e21_V_per_m2": -1.09, "asymmetry": 0.0, "Vzz_axis": "along c (towards a neighbouring Ti)", "isotope": "49Ti", "quadrupole_coupling_size_MHz": 6.5, "highest_NQR_line_MHz": 1.39}, "Ti2": {"Vzz_1e21_V_per_m2": 0.33, "asymmetry": 0.26, "Vzz_axis": "along c", "isotope": "49Ti", "quadrupole_coupling_size_MHz": 1.97, "highest_NQR_line_MHz": 0.419}, "Ru": {"Vzz_1e21_V_per_m2": 13.8, "asymmetry": 0.0, "isotope": "101Ru", "quadrupole_coupling_size_MHz": 153, "highest_NQR_line_MHz": 45.9}}}, "structure": {"cell": {"a": 5.471, "c": 7.756}, "sites": [["Ti", "4f", "1/3", "2/3", 0.069], ["Ti", "6h", 0.8291, 0.6582, 0.25], ["Ru", "2a", 0, 0, 0]], "relaxed_in": "r²SCAN", "starting_structure": "a calculated one from the Open Quantum Materials Database"}, "ground_state": {"method": "r²SCAN", "program": "dft", "energy_above_hull_meV_per_atom": 119, "magnetic_order": "ferromagnetic"}, "notes_on_the_results": {"notes": ["At Ru, a coarser mesh of k-points may change the gradient by up to a quarter, or by 0.04 × 10²¹ V/m² where it is small.", "The remaining notes are on the crystal's structure and ground state.", "Another structure of this formula, one from Alexandria in space group P4/mmm, lies 62 meV per atom below the crystal.", "DFT often gives a metal weak moments that the real one lacks, so this one's may not be real."]}, "run_times": {"this_property": ["r²SCAN single point with electric field gradients, 2 runs (12 atoms, spin-polarised): 16 s (567 k-points) and 26 s (1,152 k-points) on 16 vCPUs (AMD EPYC)."]}}